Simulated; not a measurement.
{"formula": "MgZn3O4", "space_group": "Pmn2_1", "property": "point defect", "of": {"defect": "Mg on Zn's site", "site": ["Zn", "4b", 0.2499, 0.3342, 0.5]}, "method": {"name": "HSE06 supercell at one k-point, with the atoms held where r²SCAN left them after a search in PBEsol, and corrected for its size", "program": "VASP 6.6.1, with our DFT code for the band gap and the permittivities, and pydefect 0.10.1 for the correction", "known_error": "This sort of defect wasn't checked systematically, but donors' levels deeper than 0.1 eV were 0.3 eV from measured ones on average, and anion vacancies' 0.5 eV."}, "notes": ["VASP then ran HSE06 on one of the defect's structures and on the perfect cell, with the atoms held. Those are the states that were stable in r²SCAN or might become so, and the hybrid hasn't tested any other charge. The valence-band top is the perfect cell's highest level, moved by r²SCAN's step from its k-point to the true top, and the gap of 3.2 eV is HSE06's by our DFT code.", "An electron that might trap itself beside it wasn't sought. Only the nearest neighbours are listed, so longer bonds may be left out.", "The remaining notes are on the crystal's structure and ground state.", "The gap of an oxide of Zn, Cd, In or tetravalent Sn in r²SCAN is often half the real one."], "caution": "Some of these results are doubtful; see the notes after them.", "values": {"host_band_gap_eV": 3.2, "stable_charges": [0], "transition_levels": []}, "structure": {"cell": {"a": 6.486, "b": 5.617, "c": 5.187}, "sites": [["Mg", "2a", 0, 0.1659, 0], ["Zn", "2a", 0, 0.8307, 0.4997], ["Zn", "4b", 0.2499, 0.3342, 0.5], ["O", "2a", 0, 0.1657, 0.6195], ["O", "2a", 0, 0.8339, 0.1175], ["O", "4b", 0.2487, 0.3326, 0.1178]], "relaxed_in": "r²SCAN", "starting_structure": "a calculated one from the Alexandria database"}, "ground_state": {"method": "r²SCAN", "program": "our DFT code", "energy_above_hull_meV_per_atom": 24, "magnetic_order": "none"}, "notes_on_the_results": {"notes": ["Charges from +2 to −2 were calculated, in a supercell of 64 atoms whose images lie 10.0 Å apart. There, at one mean-value k-point, away from Γ, VASP relaxed 16 defect structures with PBEsol, and then, with r²SCAN, the best at each charge that the defect held. A relaxation stops, often at its first step in the second functional, once it is predicted to gain under 4 meV more in the first or 8 meV in the second, and that gain is counted. One that runs out of steps may have up to 50 meV left. The size correction (after Kumagai and Oba) uses a static permittivity of 7.6 to 8.5 by axis. Of two sites it is on the one that is lowest at a charge of 0, by 0.00 eV in PBEsol. Its other charges were started only there, and on another site its levels may differ.", "The defect is neutral at every Fermi level, with no level found in the gap. No positive state was found to be stable in the gap. No negative state was found to be stable in the gap.", "Counting from the valence-band top, the study from r²SCAN's energies, in the same gap, has no level in the gap.", "At a charge of 0, it has 4 O at 1.97 Å, where Zn had 4 O at 1.98 Å.", "HSE06 often makes so wide a gap too narrow, by a few tenths of an eV or, in the widest, by over 2 eV, so levels may lie further from one edge or both than is given, and one just inside the true gap may be missed."]}, "run_times": {"this_property": ["Our DFT code, r²SCAN single point (16 atoms, 48 k-points): 11 s on 4 vCPUs (AMD EPYC).", "Our DFT code, HSE06 single point with band energies (16 atoms, 54 k-points, bands at 1 k-point): 48 s on 16 vCPUs (AMD EPYC).", "Our DFT code, r²SCAN single point with band energies (16 atoms, 108 k-points, bands at 4 k-points): 14 s on 4 vCPUs (AMD EPYC).", "Our DFT code, r²SCAN DFPT Γ-point phonons, permittivity and Born charges with their ground state (16 atoms, 96 k-points, further k-points of its own for the field's response): 77 s on 16 vCPUs (AMD EPYC).", "pydefect, finite-size charge corrections, 15 runs: 2 to 3 s each on 4 vCPUs (AMD EPYC), summing to 31 s.", "Its runs, timed or not, include those on the perfect crystal, and the semilocal search for the defect's structures."]}}